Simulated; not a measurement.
{"formula": "Fr2AuBr", "space_group": "R-3m", "property": "refractive index and optical absorption", "method": {"name": "r²SCAN+rVV10 by independent particles, moved to HSE06's gap, without excitons, local fields, phonons or spin–orbit coupling", "program": "dft", "known_error": "In our tests on 54 crystals with direct gaps over 1.2 eV, it missed the refractive index measured below the gap by 3% on average, while Abbe numbers were about a quarter too high, and absorption near the edge was often only half the measured."}, "notes": ["If p, d or f levels of Au form a band edge, spin–orbit coupling mixes them, which can shrink the spread between polarisations.", "The onsets share the error of HSE06's gap. In our tests on 150 semiconductors to which it gave 1 to 4 eV, HSE06 missed the measured gap by 0.3 eV on average, and was up to about 1 eV too narrow in ionic ones.", "Coordinates of k are in the reciprocal axes of the conventional cell.", "The remaining notes are on the crystal's structure and ground state.", "Nearly all the compounds of Fr from which the hull is built are copies of like elements' compounds, so a missing competing phase is likelier than usual.", "In our tests on compounds of Rh, Ir, Pd, Pt or Au with oxygen or a halogen, the gap in r²SCAN+rVV10 was typically 30 to 50% narrower than HSE06's, which may itself be too wide."], "caution": "Some of these results are doubtful; see the notes after them.", "structure": {"cell": {"a": 5.142, "c": 25.501}, "sites": [["Fr", "6c", 0, 0, 0.251], ["Au", "3a", 0, 0, 0], ["Br", "3b", 0, 0, 0.5]], "relaxed_in": "r²SCAN+rVV10", "starting_structure": "a guess, made by putting other elements into another crystal's structure, with its cell estimated from like compounds, by learned potentials and a fit to DFT's volumes"}, "values": {"refractive_index_at_long_wavelengths": 1.91, "electronic_permittivity": 3.64, "refractive_index_at_589_nm": 2.0, "birefringence_at_long_wavelengths": 0.002, "birefringence_at_589_nm": 0.007, "abbe_number": 12, "onset_of_direct_absorption_at_1_per_μm_eV": 3.54, "onset_above_band_gap_eV": 0.47, "onset_of_direct_absorption_at_10_per_μm_eV": 3.72, "direct_absorption_at_589_nm_per_μm": 0, "efficiency_of_an_ideal_solar_cell_0.5_μm_thick_by_direct_absorption_percent": 1.0}, "ground_state": {"method": "r²SCAN+rVV10", "program": "dft", "energy_above_hull_meV_per_atom": 86, "magnetic_order": "none"}, "notes_on_the_results": {"notes": ["Every transition is moved up by 0.36 eV, which makes the least direct gap 3.49 eV, as in HSE06. The band gap in HSE06 is 3.07 eV, and without phonons nothing is absorbed between the two.", "The transition across r²SCAN+rVV10's least direct gap, at the zone-boundary point k = (0, 0, 1.5), is allowed: its Kane energy 2|p|²/m is 2.99 eV, as a mean over polarisations (0.00 across c and 9.0 along c).", "Some polarisation reaches 1 per μm at 3.50 eV, and at 3.59 eV all of them do, a spread of 0.10 eV. By axis, it is first reached at 3.59 eV across c and 3.50 eV along c.", "Up to 10 eV, the mean ε₂, smoothed by 0.1 eV, has 5 peaks, of which the lowest in energy and the most prominent are 4.6 at 4.1 eV, 4.7 at 4.9 eV, 3.3 at 5.9 eV and 2.4 at 6.8 eV.", "Sunlight (AM1.5G) offers 1.5 mA/cm² above the band gap of 3.07 eV, of which a film 500 nm thick on a mirror, with no reflection at its front, absorbs 0.4 by direct transitions. With only the radiative loss of a perfect absorber with that gap, a film's efficiency would be 1.0%. With so indirect a gap a real film also absorbs with a phonon's help, as silicon does, and could be far more efficient.", "Spin–orbit coupling, which is left out, narrows the least direct gap by 0.10 eV, and may move the onsets by as much."]}, "run_times": {"this_property": ["HSE06 single point with band energies (4 atoms, 49 k-points, bands at 4 k-points): 36 s on 16 vCPUs (Intel Xeon).", "r²SCAN+rVV10 single point with independent-particle optics, 2 runs (4 atoms, 108 k-points): 25 s (1 k-point for the optics, 13 empty bands) and 4.5 min (33 empty bands, k·p interpolation between the k-points) on 4 vCPUs (Intel Xeon).", "Together these used 29 vCPU-minutes."]}}